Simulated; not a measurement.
{"formula": "CaYV2O6", "space_group": "P2_1", "property": "altermagnetism and spin splitting", "method": {"name": "r²SCAN+U (U = 1 eV on V)", "program": "dft", "known_error": "Its classing of a given order agreed with a second analysis for all 137 antiferromagnets in our tests, and r²SCAN overstated the largest splitting by 40% in the one metal that we set against photoemission (Yang et al., arXiv:2405.12575)."}, "notes": ["The remaining notes are on the crystal's structure and ground state.", "The crystal's relaxation began in space group Pmc2_1 with 20 atoms in the primitive cell, and didn't keep that symmetry.", "In our tests on oxides, the gap in r²SCAN with a U missed measured ones by 0.5 eV on average, and was about as often too wide as too narrow.", "r²SCAN+U can choose the wrong magnetic order, or give one to a crystal that really has none.", "With a U, an order of the d orbitals can distort a crystal far more than it really does."], "structure": {"cell": {"a": 5.268, "b": 5.499, "c": 7.62, "beta": 90.3}, "sites": [["Ca", "2a", 0.2421, 0, 0.4988], ["Y", "2a", 0.2657, 0.1173, 0.9973], ["V", "2a", 0.2419, 0.5545, 0.7457], ["V", "2a", 0.2454, 0.5544, 0.2541], ["O", "2a", 0.0364, 0.2457, 0.2868], ["O", "2a", 0.0574, 0.2521, 0.7099], ["O", "2a", 0.1492, 0.5213, 0.0006], ["O", "2a", 0.3328, 0.5779, 0.5007], ["O", "2a", 0.4565, 0.8503, 0.8066], ["O", "2a", 0.461, 0.862, 0.1959]], "relaxed_in": "r²SCAN+U (U = 1 eV on V)", "starting_structure": "a guess, made by putting other elements into another crystal's structure, and relaxing or resizing it with learned potentials"}, "values": {"is_altermagnet": true, "largest_spin_moment_within_a_sphere_μB": 1.38, "wave_type": "d", "mean_splitting_in_the_top_1_eV_of_filled_states_eV": 0.034, "mean_splitting_in_the_bottom_1_eV_of_empty_states_eV": 0.026, "largest_splitting_in_those_filled_states_eV": 0.172, "is_clearly_below_other_sorts_of_order": true, "best_other_order_less_best_altermagnet_meV_per_magnetic_atom": 2.4}, "ground_state": {"method": "r²SCAN+U", "program": "dft", "energy_above_hull_meV_per_atom": 0, "magnetic_order": "antiferromagnetic"}, "notes_on_the_results": {"notes": ["In the calculated order, spins are opposed in all of the V1–V2 pairs at 3.75 Å and in none at 3.76 Å. An element's sites are numbered as they come in the structure. The real crystal's pattern can be another.", "It is an altermagnet, of d-wave type. No translation or inversion takes one spin's atoms to the other's, but a twofold screw rotation does. So the two spins' bands are split, with a sign that changes across two surfaces through Γ. Of the orders that were searched, the best that isn't an altermagnet lies 2.4 meV per V higher. That compares the best order of each sort on the structure and k-points of the search's rougher runs, and so leaves out what each gains by relaxing. An order that alternates from cell to cell is no altermagnet. For each of the 7 distinct ways to double the cell, the one that is most like this order was also run, with no atom moved from this order's own relaxed structure. The lowest of those, which alternates across the (001) planes, lies 2.5 meV per V higher. The energy that is given for the best other order counts the lowest of the doubled cells too.", "The splittings leave out spin–orbit coupling, and are between each band and the same band of the other spin at its k-point. A mean splitting is over a mesh of 1,009 k-points that is skewed to keep off the planes where symmetry allows no splitting. The largest splitting found in the top 1 eV of the filled states is 0.17 eV, between −0.42 and −0.24 eV from the valence top, at a point near k = (0.29, 0.29, 0). Bands are paired in order of energy, which understates a splitting where they cross. Here k is in the reciprocal axes of the conventional cell.", "Its class and wave type belong to the distorted crystal, and can be others in space group Pmc2_1, with which the relaxation began."]}, "run_times": {"this_property": ["r²SCAN+U single point with band energies (20 atoms, 200 k-points, bands at 504 k-points, spin-polarised): 2.0 min on 16 vCPUs (AMD EPYC).", "r²SCAN+U single point, 8 runs (spin-polarised): from 27 s (20 atoms, 96 k-points) to 1.8 min (40 atoms, 48 k-points) on 16 vCPUs (AMD EPYC), summing to 9.0 min.", "Together these used 2.9 vCPU-hours."]}}